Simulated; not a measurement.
{"formula": "Ta3N5", "space_group": "Cmcm", "property": "point defect", "of": {"defect": "Si on Ta's site", "site": ["Ta", "8f", 0, 0.1334, 0.56]}, "method": {"name": "DD-RSH-CAM supercell at one k-point, with the atoms relaxed from where r²SCAN left them after a search in PBEsol, and corrected for its size, with r²SCAN's changes of energy in a larger supercell of 160 atoms", "program": "VASP 6.6.1, with our DFT code for the band gap and the permittivities, and pydefect 0.10.1 for the correction", "known_error": "Four deep acceptors' levels were 0.4 to 1.2 eV deeper than measured; those tests had no larger supercell and no relaxation in the hybrid. This method failed a later check on impurities of many sorts, though it would have passed without the cases in Ge. It missed 6 of 24 measured levels, and we allowed at most a fifth. With each missed one put at a band edge, it was off by 19% of the gap on average, and a guess of mid-gap by 28%. That leaves out 82 more, which it hadn't settled or hadn't been run for. Of the 17 in hosts other than Ge it missed 3, and was off by 14%, against that guess's 25%."}, "notes": ["VASP then relaxed the perfect cell and five of the defect's structures in DD-RSH-CAM, on the same lattice. The perfect cell's atoms moved by up to 0.01 Å, which gained 0.04 eV, and the defect's structures were given the same moves beforehand. The valence-band top is the perfect cell's highest level, moved by r²SCAN's step from its k-point to the true top. The gap of 2.35 eV is DD-RSH-CAM's by our DFT code on r²SCAN's structure, plus the 0.01 eV by which relaxing widened it at the cell's k-point. These values leave out spin–orbit coupling, which hardly changes the ground state's gap. DD-RSH-CAM's share of exact exchange falls from 100% at short range to 11% at long range, which is the inverse of the crystal's electronic permittivity, and is half way between at 0.3 Å. Where a band edge is made of d levels whose shell isn't full, DD-RSH-CAM's gap can be far too wide: by 1 to 3 eV in the monoxides from MnO to NiO (Liu et al., 2020, J. Phys.: Condens. Matter 32, 015502). In our tests it is 0.7 eV too wide in TiO₂, whose shell is empty, and in LiCoO₂, whose cobalt has no moment, it is 6.5 eV where HSE06 gives 4.2.", "This Si has no valence electron left to give once the defect's charge is −1, so at +3 the further holes are on the host's atoms. Only the nearest neighbours are listed, so longer bonds may be left out. An element's sites are numbered in the order in which the structure lists them.", "The remaining notes are on the crystal's structure and ground state.", "The gap in r²SCAN is typically 20 to 30% too narrow, by our tests."], "structure": {"cell": {"a": 3.873, "b": 10.26, "c": 10.296}, "sites": [["Ta", "4c", 0, 0.1968, 0.25], ["Ta", "8f", 0, 0.1334, 0.56], ["N", "4c", 0, 0.7631, 0.25], ["N", "8f", 0, 0.047, 0.1188], ["N", "8f", 0, 0.3079, 0.0741]], "relaxed_in": "r²SCAN", "starting_structure": "a measured one from the Crystallography Open Database"}, "values": {"host_band_gap_eV": 2.35, "stable_charges": [3, 2, -1], "transition_levels": [{"charges": "+3/+2", "above_valence_band_eV": 1.24, "below_conduction_band_eV": 1.11}, {"charges": "+2/-1", "above_valence_band_eV": 1.28, "below_conduction_band_eV": 1.07}]}, "ground_state": {"method": "r²SCAN", "program": "our DFT code", "energy_above_hull_meV_per_atom": 0, "magnetic_order": "none"}, "notes_on_the_results": {"notes": ["Charges from +3 to −1 were calculated, in a supercell of 80 atoms whose images lie 10.3 Å apart. There, at one mean-value k-point, away from Γ, VASP relaxed 60 defect structures with PBEsol, and then, with r²SCAN, the best at each charge that the defect held. A relaxation stops, often at its first step in the second functional, once it is predicted to gain under 4 meV more in the first or 8 meV in the second, and that gain is counted. One that runs out of steps may have up to 50 meV left. The size correction (after Kumagai and Oba) uses a static permittivity of 33 to 56 by axis. Each of two sites of Ta had its own search through the charges. The numbers here are for the site Ta2, on which the defect costs least in r²SCAN, to within 0.05 eV, at a charge of +3.", "With r²SCAN, VASP also relaxed the states that are stable or nearly so in a larger supercell, of 160 atoms whose images lie 12.9 Å apart, and corrected them likewise. That changed their energies by −0.04 eV at +3, −0.01 eV at +2, −0.14 eV at +1, 0.00 eV at 0 and −0.04 eV at −1. DD-RSH-CAM wasn't run in that cell, and its energies at those charges are given the same changes.", "As the Fermi level rises through the gap, the defect's charge goes from +3 to +2, then −1. (+3/+2) lies 1.24 eV above the valence-band top and 1.11 eV below the conduction-band bottom. (+2/−1) lies 1.28 eV above the valence-band top and 1.07 eV below the conduction-band bottom. It takes more than one electron at once (negative U), and there the charge +1 lies 0.50 eV higher and 0 lies 1.00 eV higher.", "Counting from the valence-band top, the study from r²SCAN's energies, in HSE06's gap of 2.2 eV, has (+3/−1) at 0.98 eV. That puts (+3/−1) 1.26 eV below HSE06's conduction-band bottom.", "At a charge of −1, it has 4 N at 1.75 to 1.86 Å, where Ta had 6 N at 1.94 to 2.26 Å (of which 2 N are now 2.59 to 2.64 Å away). At a charge of +2, with one unpaired electron and 78% of the atoms' spin on two N, it has 5 N at 1.77 to 1.90 Å, where Ta had 6 N at 1.94 to 2.26 Å (of which 1 N is now 2.59 Å away), and lies 0.6 Å off the site, and one N atom has moved 1.4 Å off its site, and two N have formed a bond of 1.34 Å. At a charge of +3, it has 5 N at 1.77 to 1.87 Å, where Ta had 6 N at 1.94 to 2.26 Å (of which 1 N is now 2.60 Å away), and lies 0.6 Å off the site, and one N atom has moved 1.4 Å off its site, and two N have formed a bond of 1.25 Å.", "At a charge of +1 it can rearrange, but the best such structure that was found misses being stable by 0.50 eV where it comes nearest: it has 5 N at 1.80 to 1.94 Å, where Ta had 6 N at 1.94 to 2.26 Å (of which 1 N is now 3.20 Å away), and lies 0.3 Å off the site, and one N atom has moved 0.8 Å away from the defect's site, and two N have formed a bond of 1.43 Å.", "The defect's own relaxation in DD-RSH-CAM gained 0.05 eV at +3, 0.03 eV at +2, 0.08 eV at +1, 0.18 eV at 0 and 0.07 eV at −1.", "The levels on the other site are only for information, and are from r²SCAN's energies in the first supercell, counted from HSE06's valence-band top. On Ta1 it costs 0.37 eV more in mid-gap, and has (+3/−1) at 0.92 eV.", "The functionals r²SCAN, HSE06 and DD-RSH-CAM agree that this defect can turn positive (a donor level) or negative (an acceptor level), but not on its charges: in r²SCAN and HSE06 it is stable at a charge of +3 and −1; in DD-RSH-CAM at +3, +2 and −1. A level counts here however deep it is, and needn't dope the crystal. Further charges may be stable in r²SCAN and HSE06. The one level that can be compared is (+3/−1): r²SCAN and HSE06 put it 44% and 50% of the way up their gaps, and differ by 6% of the gap. These results aren't independent: each hybrid starts from r²SCAN's structures and spins and tries no other charge, and r²SCAN takes HSE06's band edges.", "Across a series of dopants on Ta's site in this crystal, r²SCAN and HSE06 agree on the trend of the levels that both give as values. Among 7 dopants, 10 pairs of those levels have the same charges and lie at least 5% of the gap apart in some functional, and both put 10 of these pairs in the same order. That leaves out any level that one of them doesn't settle, on which they may agree less. On whether a dopant can turn positive, negative, both or neither anywhere in the gap, they agree for 10 of the 10 whose stable charges both give. DD-RSH-CAM has too few of those levels to be compared."]}, "run_times": {"this_property": ["Our DFT code, r²SCAN DFPT permittivity and Born charges with their ground state (16 atoms, 80 k-points, further k-points of its own for the field's response): 34 s on 16 vCPUs (Intel Xeon).", "Our DFT code, RPA@r²SCAN dielectric matrix at one q-point with its ground state (16 atoms, 3 k-points, 853 empty bands, 150 eV screening cutoff): 14 s on 16 vCPUs (AMD EPYC).", "Our DFT code, DD-RSH-CAM single point (16 atoms, 81 k-points): 90 s on 16 vCPUs (Intel Xeon).", "Our DFT code, DD-RSH-CAM's screened stand-in single point with band energies (16 atoms, 81 k-points, bands at 10 k-points): 2.2 min on 16 vCPUs (AMD EPYC).", "Our DFT code, r²SCAN single point (16 atoms, 48 k-points): 7 s on 4 vCPUs (AMD EPYC).", "Our DFT code, HSE06 single point with band energies (16 atoms, 81 k-points, bands at 10 k-points): 2.4 min on 16 vCPUs (AMD EPYC).", "Our DFT code, r²SCAN single point with band energies (16 atoms, 96 k-points, bands at 4 k-points): 10 s on 4 vCPUs (AMD EPYC).", "Our DFT code, r²SCAN DFPT Γ-point phonons, permittivity and Born charges with their ground state (16 atoms, 80 k-points, further k-points of its own for the field's response): 58 s on 16 vCPUs (Intel Xeon).", "pydefect, finite-size charge corrections, 88 runs: 2 to 4 s each on 4 vCPUs, summing to 4.0 min.", "Its runs, timed or not, include those on the perfect crystal, and the semilocal search for the defect's structures."]}}